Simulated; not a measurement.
{"formula": "GdB6", "space_group": "Pm-3m", "property": "the elastic constants, and the bulk, shear and Young's moduli, in HSE06+D3", "method": {"name": "small strains in HSE06, starting from the crystal as relaxed in HSE06+D3", "program": "dft", "run_in": "HSE06+D3", "in_general": "The crystal is relaxed in HSE06, with D3 dispersion if its ground state is in HSE06+D3 or has layers, chains or molecules, and strained slightly along each independent direction, in its magnetic order. Each cell's atoms are relaxed on a coarse k-mesh, and r²SCAN's change of stress on a fine one corrects for that, except in magnetic, correlated or nearly gapless insulators. The moduli are Hill's means at 0 K. The DFT code relaxes the crystal and each strained cell's atoms, and gives the stresses. Our own scripts combine them and fit the constants."}, "caution": "Some of these results are doubtful; see the notes after them.", "structure": {"cell": {"a": 4.055}, "sites": [["Gd", "1a", 0, 0, 0], ["B", "6f", 0.1992, 0.5, 0.5]], "relaxed_in": "HSE06+D3", "starting_structure": "a measured one from the Crystallography Open Database"}, "values": {"bulk_modulus_in_HSE06+D3_in_GPa": 190, "shear_modulus_in_HSE06+D3_in_GPa": 107, "Young's_modulus_in_HSE06+D3_in_GPa": 271}, "notes_on_the_results": {"notes": ["The DFT code strained the relaxed crystal in HSE06+D3. Its largest moment is 7.05 μB. Its stresses are corrected for a coarse k-mesh by runs of r²SCAN+rVV10. r²SCAN has next to no gap there, so that correction is rough.", "Elastic constants in GPa (atoms relaxed under strains of about 2%, averaged over magnetic domains): C₁₁ = 517, C₁₂ = 26.4, C₄₄ = 57.3.", "A polycrystal, by Hill's mean: bulk modulus 190 GPa, shear modulus 107 GPa, Young's modulus 271 GPa, Poisson's ratio 0.26. The crystal is so anisotropic that the mean is only a rough guide, since Reuss's and Voigt's bounds put the shear modulus between 82.6 and 132 GPa.", "With 175 k-points on the coarse mesh in place of 108, the bulk and shear moduli are 190 and 106 GPa, and single strains' stiffnesses move by up to 4%.", "Held at the hybrid's lattice and not its own, and with its atoms relaxed, r²SCAN+rVV10 gives a bulk modulus of 201 GPa and a shear modulus of 109 GPa."], "on_the_method": {"caveats": ["The DFT code strained the relaxed crystal in HSE06+D3. Its largest moment is 7.05 μB. Its stresses are corrected for a coarse k-mesh by runs of r²SCAN+rVV10.", "r²SCAN has next to no gap there, so that correction is rough.", "With 175 k-points on the coarse mesh in place of 108, the bulk and shear moduli are 190 and 106 GPa, and single strains' stiffnesses move by up to 4%."]}}, "run_times": {"this_calculation": ["r²SCAN+rVV10 relaxation in a fixed cell for the elastic constants, 5 runs (14 atoms, 1,400 k-points, spin-polarised): from 80 s to 4.0 min (both of those: 5 steps) on 16 vCPUs, summing to 10 min.", "HSE06+D3 relaxation in a fixed cell for the elastic constants, 5 runs (14 atoms, 108 k-points, spin-polarised): from 2.0 min (4 steps) to 9.2 min (5 steps) on 16 vCPUs, summing to 23 min.", "r²SCAN+rVV10 single point for the elastic constants, 4 runs (14 atoms, spin-polarised): from 18 s (108 k-points) to 38 s (175 k-points) on 4 vCPUs, summing to 97 s.", "r²SCAN+rVV10 single point for the elastic constants, 10 runs (14 atoms, spin-polarised): from 8 s (108 k-points) to 64 s (1,400 k-points) on 16 vCPUs, summing to 4.6 min.", "HSE06+D3 single point for the elastic constants, 4 runs (14 atoms, 175 k-points, spin-polarised): 1.7 to 3.2 min each on 16 vCPUs, summing to 9.7 min.", "Together these used 13 vCPU-hours."]}}